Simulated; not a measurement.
{"material": "amorphous Ge₃₃As₁₇Te₅₀", "nominal_atomic_percent": {"As": 17.0, "Ge": 33.0, "Te": 50.0}, "how_its_cells_were_made": "A learned potential (a NEP) cooled 6 melts of about 100 atoms (starting temperature 1200 K) at 0.7 K/ps, under 0.3 GPa, and another, PET-MAD, annealed them. VASP, in r²SCAN+rVV10 without spin, then relaxed each glass's atoms and volume at 0 K. The melts were cooled under a load, which was chosen to bring six trial glasses near their measured densities. So fast a quench leaves more disorder than a real glass has, and the composition may really crystallise or unmix.", "cell": "Number 2 of 6. One cell's values scatter about the glass's.", "atoms_in_the_cell": {"As": 18, "Ge": 34, "Te": 52}, "structure": {"method": "A learned potential's quench, last relaxed in r²SCAN+rVV10 by our DFT code.", "cubic_cell_side_angstrom": 14.822, "positions_angstrom": {"As": [[14.69, 6.61, 14.65], [0.23, 9.91, 2.36], [10.48, 12.52, 2.38], [11.7, 12.63, 10.91], [2.59, 12.13, 14.13], [10.06, 5.19, 11.01], [2.31, 8.64, 2.43], [12.15, 8.53, 10.74], [10.24, 2.83, 11.71], [8.69, 10.82, 6.0], [1.86, 7.61, 4.58], [13.6, 4.9, 6.57], [13.82, 7.07, 5.37], [11.58, 10.07, 7.21], [4.13, 6.63, 4.53], [10.54, 6.02, 7.64], [11.31, 4.24, 6.09], [8.09, 12.82, 1.76]], "Ge": [[12.01, 10.52, 12.16], [10.26, 12.31, 4.84], [5.04, 11.87, 9.47], [13.04, 3.23, 12.44], [2.08, 6.6, 1.01], [3.83, 8.54, 13.58], [1.75, 12.63, 7.9], [10.43, 14.76, 5.37], [5.65, 3.57, 6.28], [9.29, 4.95, 14.79], [14.31, 1.07, 6.94], [8.42, 3.12, 13.32], [13.85, 14.49, 14.25], [4.5, 14.43, 2.38], [5.19, 6.99, 8.02], [14.06, 8.97, 0.33], [10.93, 5.45, 3.92], [4.77, 10.47, 1.38], [0.49, 4.24, 11.96], [2.26, 0.48, 1.27], [3.46, 8.73, 9.31], [6.42, 11.35, 4.84], [8.01, 2.08, 3.25], [1.37, 2.72, 0.65], [6.45, 7.81, 11.11], [6.77, 3.25, 9.69], [4.46, 3.08, 2.93], [11.59, 7.79, 6.29], [5.56, 0.88, 6.54], [8.55, 8.03, 13.21], [9.68, 11.64, 9.87], [0.36, 1.53, 9.25], [1.49, 11.91, 1.61], [13.35, 9.73, 8.88]], "Te": [[12.21, 5.12, 9.48], [7.11, 13.94, 3.95], [10.91, 14.72, 13.81], [10.19, 10.24, 14.11], [0.27, 6.88, 12.1], [1.85, 14.59, 13.53], [3.44, 5.13, 6.59], [2.01, 4.45, 2.64], [6.44, 9.63, 9.06], [4.6, 6.54, 0.38], [0.92, 14.07, 5.78], [11.12, 0.19, 2.8], [14.66, 2.97, 5.15], [11.59, 8.61, 1.19], [4.62, 1.91, 8.96], [10.2, 3.64, 2.14], [9.66, 7.65, 4.5], [14.35, 10.75, 13.28], [2.96, 10.95, 10.72], [8.84, 1.67, 9.86], [2.6, 3.53, 13.36], [3.4, 11.81, 3.46], [8.76, 1.93, 5.84], [3.85, 6.92, 11.27], [6.24, 9.68, 13.09], [13.6, 2.34, 0.15], [8.27, 12.55, 11.9], [5.17, 1.95, 0.74], [8.42, 12.7, 7.8], [5.05, 12.82, 14.8], [13.99, 12.14, 9.6], [12.69, 11.45, 5.31], [7.36, 10.34, 2.35], [9.7, 8.96, 9.87], [4.46, 12.78, 7.07], [2.21, 14.58, 9.68], [1.8, 9.75, 6.12], [3.41, 1.35, 4.69], [6.29, 13.91, 10.58], [6.53, 4.46, 3.83], [8.36, 0.83, 14.55], [14.74, 13.98, 2.05], [6.35, 4.17, 12.13], [11.88, 0.41, 7.52], [0.67, 8.27, 8.24], [5.67, 8.34, 5.77], [13.21, 6.32, 2.93], [7.33, 5.06, 7.79], [1.26, 3.97, 9.48], [7.94, 6.95, 0.82], [13.39, 0.96, 11.06], [11.16, 6.07, 13.26]]}}, "density": {"method": "The volume that VASP's r²SCAN+rVV10 gave after the learned potential's quench.", "known_error": "It was about 4% under the measured density in 32 chalcogenide glasses and films.", "g_per_cm3": 5.33}, "thermal_conductivity": {"method": "Calculated by the harmonic theory of Allen and Feldman, in r²SCAN+rVV10 without spin, by our plane-wave PAW DFT code. That relaxed the cell's atoms again at its volume, to 0.003 eV/Å, and found its force constants by perturbation theory, at 300 eV and Γ. They were interpolated to 4×4×4 wavevectors, with the long-ranged forces of the Born charges. A mode's diffusivity sums its couplings to the others by the heat flux, and we gave that sum's delta function a Gaussian's standard deviation of 0.32 meV, which is four spacings of the lower half of the modes. The modes have Bose–Einstein statistics, and the structure is frozen at every temperature. Anharmonicity, the long free paths of sound waves, any electrons' heat and a film's interfaces are left out.", "known_error": "It usually reads low, and it failed its check on changes. For about 35 chalcogenide glasses and films at room temperature, it gave a median of about 0.75 of the measured value, and 0.6 to 1.15 for eight in ten. Most bulk selenides read about 0.7, as did Ge₂Sb₂Te₅, the best-measured film, while one laboratory's films and two Te-rich glasses mostly read high. It followed the changes among bulk Ge–Ga–Se glasses, but among like tellurides it did worse than assuming none. Other temperatures are unchecked, and many such glasses soften or crystallise below 600 K.", "at_300_k_w_per_m_k": 0.143, "along_x_y_and_z_at_300_k_w_per_m_k": [0.154, 0.133, 0.141], "by_temperature_w_per_m_k": {"100 K": 0.133, "150 K": 0.139, "200 K": 0.141, "250 K": 0.142, "300 K": 0.143, "400 K": 0.143, "500 K": 0.144, "600 K": 0.144}}, "dielectric_response": {"method": "Perturbation theory in r²SCAN+rVV10 by our DFT code, on one shifted k-point, with the ions' part from the harmonic modes at Γ. One soft mode can dominate that part in a cell.", "known_error": "These weren't checked against measurements, and defect levels in a quenched cell's gap can inflate them. In 99 chalcogenide cells the electronic constant was a median 6% above that of a method in VASP, and the static one 9%. In this cell, the program warned that the k-points may be too few for this response.", "electronic_dielectric_constant": 15.9, "static_dielectric_constant": 31.8, "mean_born_charges_e": {"As": 0.17, "Ge": 2.03, "Te": -1.39}}, "run_times": ["r²SCAN+rVV10 relaxation, perturbation theory with a field and Allen–Feldman sums in our DFT code (104 atoms): 2,775 s on 16 vCPUs (AMD EPYC)."]}